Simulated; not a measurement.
{"formula": "La2YInC", "space_group": "P4/mmm", "property": "electric field gradients and quadrupole couplings", "method": {"name": "r²SCAN", "program": "dft", "known_error": "In our tests on 74 crystals, 83 quadrupole couplings of various elements lay typically 10% from the measured ones, and within 25% four times in five, though small ones can be far off."}, "notes": ["The gradients are for atoms at rest. Vzz is the tensor's principal value of largest size. A coupling is the size of eQVzz/h, for the isotope's tabulated quadrupole moment Q (Stone, IAEA, INDC(NDS)-0833, 2021).", "Spin–orbit coupling is left out, which can move the gradients at and beside In. In our tests it moved some heavy elements' by next to nothing, and Bi's in Bi₂Se₃ by over half."], "caution": "Some of these results are doubtful; see the notes after them.", "structure": {"cell": {"a": 5.251, "c": 4.971}, "sites": [["La", "2e", 0, 0.5, 0.5], ["Y", "1a", 0, 0, 0], ["In", "1c", 0.5, 0.5, 0], ["C", "1b", 0, 0, 0.5]], "relaxed_in": "r²SCAN", "starting_structure": "a calculated one from the Alexandria database"}, "values": {"sites": {"La": {"Vzz_1e21_V_per_m2": -30.1, "asymmetry": 0.1, "isotope": "139La", "quadrupole_coupling_size_MHz": 150, "highest_NQR_line_MHz": 32.1}, "Y": {"Vzz_1e21_V_per_m2": -23.8, "asymmetry": 0.0}, "In": {"Vzz_1e21_V_per_m2": -2.35, "asymmetry": 0.0, "Vzz_axis": "along c", "isotope": "115In", "quadrupole_coupling_size_MHz": 44.0, "highest_NQR_line_MHz": 7.33}, "C": {"Vzz_1e21_V_per_m2": 0.19, "asymmetry": 0.0}}}, "ground_state": {"method": "r²SCAN", "program": "dft", "energy_above_hull_meV_per_atom": 39, "magnetic_order": "none"}, "notes_on_the_results": {"notes": ["By Löwdin's projections, In's p orbital along the axis of Vzz holds 0.85 electrons, and the two across it 0.89 each on average. These counts move charge from anions to cations, so they compare only between sites with like neighbours, and to about 0.03 electron. In our tests an imbalance of under 0.2 electron followed the gradient poorly.", "At La, Y and C, a coarser mesh of k-points may change the gradient by up to a quarter, or by 0.04 × 10²¹ V/m² where it is small."]}, "run_times": {"this_property": ["r²SCAN single point with electric field gradients, 2 runs (5 atoms): 16 s (1,296 k-points) and 26 s (2,816 k-points) on 4 vCPUs (AMD EPYC).", "r²SCAN single point (5 atoms, 640 k-points): 10 s on 4 vCPUs (AMD EPYC).", "Together these used 3.5 vCPU-minutes."]}}